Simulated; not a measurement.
{"formula": "Ca2Si5N8", "space_group": "Cc", "property": "quasiparticle band gap", "method": {"name": "G₀W₀ from r²SCAN, without phonons or spin–orbit coupling", "program": "dft", "known_error": "In our tests on 44 semiconductors without heavy atoms, none an oxide, G₀W₀ from r²SCAN missed the measured band gap by 0.15 eV on average, and was more often too wide."}, "notes": ["Excitons absorb light below this gap: by some tens of meV in a covalent semiconductor, by up to several tenths of an eV in an oxide, and by 1 to 4 eV where molecular ions or separate groups, such as NO₂⁻ or VO₄³⁻, hold them.", "The DFT code gives the quasiparticle levels, and our own scripts extrapolate them in plane waves and k-points and interpolate them onto a denser mesh of k-points.", "Coordinates of k are in the reciprocal axes of the conventional cell."], "caution": "Some of these results are doubtful; see the notes after them.", "values": {"band_gap_eV": 5.4, "gap_type": "indirect", "valence_top_at": "zone-boundary point k = (0.5, 0.5, 0)", "conduction_bottom_at": "Γ", "least_direct_gap_eV": 5.6, "least_direct_gap_at": "Γ", "numerical_error_eV": 0.07, "quasiparticle_weight_at_valence_top": 0.79, "quasiparticle_weight_at_conduction_bottom": 0.84, "gap_between_the_same_states_in_r²SCAN_eV": 3.83, "gap_between_the_same_states_with_bare_exchange_eV": 11.8}, "measured": ["Measured: band gap 4.96 eV (monoclinic, powder, diffuse reflection spectroscopy).", "Measured: optical gap 4.44 eV (monoclinic)."], "structure": {"cell": {"a": 14.338, "b": 5.599, "c": 9.679, "beta": 111.99}, "sites": [["Ca", "4a", 0, 0.2361, 0], ["Ca", "4a", 0.1093, 0.2464, 0.6957], ["Si", "4a", 0.0571, 0.1941, 0.3511], ["Si", "4a", 0.2538, 0.0034, 0.061], ["Si", "4a", 0.2552, 0.2904, 0.3159], ["Si", "4a", 0.3549, 0.4977, 0.124], ["Si", "4a", 0.3618, 0.208, 0.866], ["N", "4a", 0.1283, 0.0098, 0.4944], ["N", "4a", 0.1306, 0.3437, 0.271], ["N", "4a", 0.2949, 0.258, 0.1677], ["N", "4a", 0.295, 0.017, 0.4138], ["N", "4a", 0.3027, 0.2476, 0.6737], ["N", "4a", 0.3331, 0.4859, 0.9329], ["N", "4a", 0.4803, 0.4968, 0.7155], ["N", "4a", 0.4861, 0.1395, 0.9275]], "relaxed_in": "r²SCAN", "starting_structure": "a calculated one from the Materials Project"}, "ground_state": {"method": "r²SCAN", "program": "dft", "energy_above_hull_meV_per_atom": 0, "band_gap_eV": 3.8, "magnetic_order": "none"}, "notes_on_the_results": {"notes": ["Those differ slightly, which adds to the error of any difference between the runs, and can by itself fail a check.", "In r²SCAN the valence-band top is at a point near k = (1, 0.37, 0), where G₀W₀'s band is too near its own top to tell which is higher.", "On 16 k-points, with the screening and the empty bands cut off at 100 eV, G₀W₀'s gap is an unconverged 5.00 eV. Extrapolating the mesh, from 9 and 16 points, changes that by −0.01 eV. Extrapolating the basis, by runs with harder PAW files and cutoffs of up to 260 eV on a coarser mesh, and by a remainder that is fitted to higher cutoffs in small cells, changes it by +0.41 eV. An edge lies between the mesh's points, where the correction is interpolated. The numerical error is about ±0.07 eV, mostly from the basis."]}, "run_times": {"this_property": ["G₀W₀@r²SCAN quasiparticle energies with their ground state, 2 runs (30 atoms, 898 bands, 100 eV screening cutoff): 25 s (9 k-points) and 41 s (16 k-points) on 16 vCPUs.", "G₀W₀@r²SCAN quasiparticle energies with their ground state (30 atoms, 4 k-points, 898 bands, 100 eV screening cutoff): 36 s on 4 vCPUs (AMD EPYC).", "G₀W₀@r²SCAN quasiparticle energies with their ground state (30 atoms, 4 k-points, 960 bands, 105 eV screening cutoff): 6.1 min on 4 vCPUs (AMD EPYC).", "G₀W₀@r²SCAN quasiparticle energies with their ground state (30 atoms, 4 k-points, 1,814 bands, 165 eV screening cutoff): 5.5 min on 16 vCPUs (AMD EPYC).", "G₀W₀@r²SCAN quasiparticle energies with their ground state (30 atoms, 4 k-points, 3,510 bands, 260 eV screening cutoff): 29 min on 60 vCPUs (Intel Xeon).", "r²SCAN single point with band energies (30 atoms, 30 k-points, bands at 6 k-points): 15 s on 4 vCPUs (Intel Xeon 6975P-C).", "Together these used 31 vCPU-hours."]}}